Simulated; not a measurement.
{"formula": "Cu2PtO4", "space_group": "C2/m", "property": "altermagnetism and spin splitting", "method": {"name": "r²SCAN+U (U = 3 eV on Cu)", "program": "dft", "known_error": "Its classing of a given order agreed with a second analysis for all 137 antiferromagnets in our tests, so it is as sure as the calculated order and structure."}, "notes": ["The values leave out spin–orbit coupling.", "The remaining notes are on the crystal's structure and ground state.", "In our tests on ten oxides and oxychlorides of divalent Cu, the gap in r²SCAN with a U missed measured ones by 0.4 eV on average, and was from 1.0 too narrow to 0.4 too wide.", "r²SCAN+U can choose the wrong magnetic order, or give one to a crystal that really has none.", "Where Cu is beyond divalent, the gap and the moments can be false: r²SCAN with a U gave both to LaCuO₃, whose films are paramagnetic metals (Wang et al., arXiv:2504.07369, 2025)."], "values": {"is_altermagnet": false, "largest_spin_moment_within_a_sphere_μB": 0.63}, "structure": {"cell": {"a": 10.623, "b": 3.242, "c": 4.863, "beta": 112.32}, "sites": [["Cu", "4i", 0.3066, 0, 0.3341], ["Pt", "2a", 0, 0, 0], ["O", "4i", 0.1423, 0, 0.4136], ["O", "4i", 0.4017, 0, 0.0793]], "relaxed_in": "r²SCAN+U (U = 3 eV on Cu)", "starting_structure": "a calculated one from the Alexandria database"}, "ground_state": {"method": "r²SCAN+U", "program": "dft", "energy_above_hull_meV_per_atom": 103, "magnetic_order": "antiferromagnetic"}, "notes_on_the_results": {"notes": ["In the calculated order, spins are parallel out to 3.41 Å, and opposed in all of the Cu–Cu pairs at 3.80 Å and in none at 4.86 Å. The real crystal's pattern can be another.", "It isn't an altermagnet, since a translation takes one spin's atoms to the other's, which makes the two spins' bands the same at every k-point. None of the orders that were searched is one."]}}